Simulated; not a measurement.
{"formula": "SmAsO4", "space_group": "I4_1/a", "property": "elastic stiffness", "method": {"name": "r²SCAN, from the stresses under strains of about 1% with the atoms relaxed, at 0 K", "program": "our DFT code", "known_error": "In our tests of r²SCAN on semiconductors and insulators without moments, the bulk modulus was typically 6% from the measured one (167 crystals), and the shear modulus 4%, mostly too high (57)."}, "notes": ["The constants are the independent ones, in Voigt's notation, with x along a and y in the plane of a and b.", "The first three moduli are a polycrystal's, as Hill's means of Reuss's and Voigt's bounds, and they give the sound speeds and the Debye temperature. The hydrostatic bulk modulus is a single crystal's, in the limit of zero pressure. The minimum conductivity is Cahill's estimate of what vibrations alone would carry in the same solid fully disordered, at high temperature, and isn't the crystal's.", "An elastically stable crystal can still have unstable vibrations.", "With 4f held in the core, any softening from those electrons' order or their response to a strain is left out. In our tests on 19 such crystals of trivalent lanthanides, eight of them elements, the bulk modulus was typically 4% from the measured one.", "The remaining notes are on the crystal's structure and ground state.", "Sm is calculated as trivalent, with its 4f electrons held in the core, so their moment and levels are left out. Its PAW file is pslibrary's, regenerated with an added f projector that was set by agreement with VASP.", "Sm's empty 4f level may really lie below the conduction band, and narrow the gap.", "The gap in r²SCAN is usually too narrow, unless a real 4f level lies inside it."], "values": {"bulk_modulus_GPa": 155, "shear_modulus_GPa": 70.1, "young_modulus_GPa": 183, "poisson_ratio": 0.3, "elastically_stable": true, "elastic_constants_GPa": {"C11": 257, "C12": 129, "C13": 104, "C33": 221, "C44": 69.6, "C66": 91.0, "C16": -28.4}, "density_g_per_cm3": 6.52, "hydrostatic_bulk_modulus_GPa": 154, "bulk_modulus_bounds_GPa": [154, 156], "shear_modulus_bounds_GPa": [67.4, 72.7], "universal_anisotropy_index": 0.41, "bulk_over_shear_modulus": 2.22, "young_moduli_along_x_y_z_GPa": [160, 160, 166], "linear_compressibilities_along_x_y_z_per_TPa": [1.84, 1.84, 2.8], "longitudinal_sound_speed_km_per_s": 6.18, "transverse_sound_speed_km_per_s": 3.28, "mean_sound_speed_km_per_s": 3.66, "debye_temperature_K": 473, "minimum_lattice_thermal_conductivity_W_per_m_K": 1.3}, "structure": {"origin_choice": 2, "cell": {"a": 5.071, "c": 11.456}, "sites": [["Sm", "4a", 0, 0.25, 0.125], ["As", "4b", 0, 0.25, 0.625], ["O", "16f", 0.1395, 0.0023, 0.703]], "relaxed_in": "r²SCAN", "starting_structure": "a calculated one from the Materials Project"}, "ground_state": {"method": "r²SCAN", "program": "our DFT code", "energy_above_hull_meV_per_atom": 0, "magnetic_order_without_4f_moments": "none"}, "run_times": {"this_property": ["Our DFT code, r²SCAN relaxation in a fixed cell for the elastic constants, 4 runs (12 atoms, 128 k-points, 5 steps): 11 to 17 s each on 16 vCPUs (AMD EPYC), summing to 53 s.", "Our DFT code, r²SCAN relaxation in a fixed cell for the elastic constants (12 atoms, 128 k-points, 1 step): 13 s on 4 vCPUs (Intel Xeon).", "Together these used 15 vCPU-minutes."]}}